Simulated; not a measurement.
{"formula": "TiBr3", "space_group": "P-1", "property": "Bader charges", "method": {"name": "r²SCAN+U+rVV10 (U = 1.4 eV on Ti), with Bader's analysis of the density", "program": "our DFT code", "known_error": "In our tests on over 100 crystals, our DFT code's and VASP's mean charges of an element differed by 0.01 e in the median, and by about 0.3 e at most, in perchlorates, where our DFT code's match a calculation with all the electrons."}, "notes": ["A Bader charge is not an oxidation state: in a salt it's usually smaller, and in an alloy it also counts how the atoms share the space.", "Our own script averages the atoms' charges, and gives any maximum of the density on a bond between two like atoms of a non-metal or metalloid to those atoms.", "The remaining notes are on the crystal's structure and ground state.", "In our tests on five chlorides and bromides, the gap in r²SCAN with a U was up to 1.5 eV too narrow.", "r²SCAN+U+rVV10 can choose the wrong magnetic order, or give one to a crystal that really has none.", "A U can give moments to a compound with one d electron that really has none, as it does the metal SrVO₃, and VO₂, whose ions really pair.", "With a U, an order of the d orbitals can distort a crystal far more than it really does."], "caution": "The crystal's structure or ground state is in some doubt; see the notes after the results.", "values": {"mean_charges_e": {"Ti": 1.8, "Br": -0.6}, "mean_basin_volumes_Å3": {"Ti": 10.3, "Br": 34.7}}, "structure": {"cell": {"a": 6.449, "b": 6.59, "c": 7.203, "alpha": 90.98, "beta": 116.03, "gamma": 119.29}, "sites": [["Ti", "2i", 0.1632, 0.3258, 0.0007], ["Br", "2i", 0.014, 0.4308, 0.2409], ["Br", "2i", 0.3105, 0.0794, 0.2406], ["Br", "2i", 0.3351, 0.2698, 0.7589]], "relaxed_in": "r²SCAN+U+rVV10 (U = 1.4 eV on Ti)", "starting_structure": "a measured one from the Crystallography Open Database"}, "ground_state": {"method": "r²SCAN+U+rVV10", "program": "our DFT code", "energy_above_hull_meV_per_atom": 0, "magnetic_order": "ferromagnetic", "kind_of_order_is_decided_in_this_method": false}, "notes_on_the_results": {"notes": ["The remaining notes are on the crystal's structure and ground state.", "The crystal's relaxation began in space group R-3 with 8 atoms in the primitive cell, and didn't keep that symmetry.", "The magnetic order is undecided, since the lowest states are too close to rank with confidence.", "The gap depends on the order: in r²SCAN+U+rVV10 and on the same k-points, another state, with opposed spins and no net moment, has a gap that is 0.09 eV wider."]}, "run_times": {"this_property": ["Our DFT code, r²SCAN+U+rVV10 single point with Bader charges (8 atoms, 256 k-points, spin-polarised): 42 s on 16 vCPUs (AMD EPYC)."]}}